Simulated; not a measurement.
{"formula": "CaCoGe3", "space_group": "Cmmm", "property": "magnetic ground state among collinear orders", "method": {"name": "r²SCAN", "program": "dft", "known_error": "On metals of V to Ni other than oxides and halides in our tests, it told rightly whether a magnet has a net moment or is an antiferromagnet in 82 of 96, made strong magnets' net moments 14% too large on average, and gave moments to 13 of 22 that have no magnetic order. Its competing phases and elements may have used any of our builds. Put on one zero, their energies agreed within 0.13 meV per atom in nine of ten, but about one magnetic run in fifty ended in another state."}, "notes": ["The moments are spins alone, and a site's is that within a sphere whose radius is about 0.4 of its atom's shortest bond.", "r²SCAN puts the magnetic metals Cr, Fe and Co too low in energy beside many of their compounds, so one that has been made can seem unstable, most of all where that element is among its competing phases.", "Plain r²SCAN's moments in the antiferromagnetic metals that we tested were about right where the measured ones are large, but 1 to 2 μB too high where those are about 2 μB or less. Plain r²SCAN also gives moments, small or large, to many metals that have no magnetic order."], "caution": "Some of these results are doubtful; see the notes after them.", "values": {"magnetic_order": "antiferromagnetic", "kind_of_order_is_decided_in_this_method": false, "net_moment_μB_per_formula_unit": 0.0, "site_moments_μB": {"Co": [0.53, -0.53]}, "list_of_orders": [{"order": "the ground state's order (spins opposed in all of the Co–Co pairs at 4.07 Å, none at 4.20 Å, all at 4.62 Å and half at 6.47 Å)", "energy_meV_per_magnetic_atom": -6.5}, {"order": "spins opposed in none of the Co–Co pairs at 4.07 Å, all at 4.20 Å, all at 4.62 Å and all at 6.47 Å", "energy_meV_per_magnetic_atom": -5.4}, {"order": "spins opposed in none of the Co–Co pairs at 4.07 Å, all at 4.20 Å, none at 4.62 Å and all at 6.47 Å", "energy_meV_per_magnetic_atom": -3.0}, {"order": "spins opposed in none of the Co–Co pairs at 4.07 Å, none at 4.20 Å, none at 4.62 Å and all at 6.47 Å (0.3 μB on Co)", "energy_meV_per_magnetic_atom": -1.2}, {"order": "parallel spins (0.3 μB on Co)", "energy_meV_per_magnetic_atom": 0}]}, "structure": {"cell": {"a": 4.07, "b": 21.538, "c": 4.209}, "sites": [["Ca", "4i", 0, 0.1692, 0], ["Co", "4j", 0, 0.3927, 0.5], ["Ge", "4i", 0, 0.4424, 0], ["Ge", "4j", 0, 0.0579, 0.5], ["Ge", "4j", 0, 0.2858, 0.5]], "relaxed_in": "r²SCAN", "starting_structure": "a calculated one, made by putting other elements into a structure from the Materials Project or the Crystallography Open Database and relaxing it with the learned potential PET-OMat"}, "ground_state": {"method": "r²SCAN", "program": "dft", "energy_above_hull_meV_per_atom": 35}, "notes_on_the_results": {"notes": ["By their coarse meshes of k-points, the list's energies can be several meV off.", "The magnetic order is undecided, since the lowest states are too close to rank with confidence. One of them has a net moment of 0.4 μB per formula unit, and the values are for another. Spins are opposed in all of the Co–Co pairs at 4.07 Å and in none at 4.21 Å.", "This is the lowest state found from 13 collinear starts. The list's distances and energies, per Co, are from rougher runs with fewer k-points, on the structure relaxed from parallel spins. With the two compared states relaxed and with the full k-points, this state lies 1.1 meV per Co below parallel spins. The list leaves out further states, from −1.1 up."]}}